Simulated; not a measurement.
{"formula": "CuGe2As3", "space_group": "Imm2", "property": "orbital make-up of the electronic states", "method": {"name": "r²SCAN, with Löwdin's projections of the states", "program": "our DFT code", "known_error": "In our tests on 61 crystals, our DFT code and VASP agreed within 0.05 eV on a centre and 1 point on a share nine times in ten, but another choice of orbitals often changes a share by 10 to 60% of itself, and typically moves a centre by 0.1 eV, or by 0.3 for an early metal's d and 0.7 for a metal's p."}, "notes": ["Our DFT code projects the states on free atoms' orbitals, made orthogonal by Löwdin's method, and our own script averages over energy, so counts and shares are approximate.", "A shell's centre is the mean energy of the middle 80% of its filled states, over all its element's atoms, and its marks are the means around their 10% and 90% points. Its count includes its share of the bonds, so a formally empty shell has one too.", "Energies are from the Fermi level, and states are counted down to −12 eV, or −17 for Ge 4s, Ge 4p, As 4s and As 4p. A shell may have gaps between its marks, so its centre is a mean and needn't be a level. Weight in a distant band can pull a mark far out, and the centre too.", "Densities of states are of both spins, and are converged to about 5%, except beside narrow peaks and in dips. Those at the Fermi level are averaged over about 0.1 eV, so beside a steep edge they take in its tail.", "The rest of the states lies in shells that aren't named, such as most elements' outer s, or in no orbital, as between the atoms. Most metals' empty p shells aren't projected on, so their neighbours' counts and shares take in part of that weight."], "structure": {"cell": {"a": 3.97, "b": 11.835, "c": 5.62}, "sites": [["Cu", "2a", 0, 0, 0], ["Ge", "4d", 0, 0.3362, 0.0214], ["As", "2b", 0, 0.5, 0.2801], ["As", "4d", 0, 0.1598, 0.2534]], "relaxed_in": "r²SCAN", "starting_structure": "a calculated one from the Alexandria database"}, "values": {"filled_shells": {"Cu 3d": {"electrons_per_atom": 9.7, "centre_eV": -3.21, "lower_mark_eV": -4.3, "upper_mark_eV": -1.8}, "Ge 4s": {"electrons_per_atom": 1.4, "centre_eV": -9.98, "lower_mark_eV": -13.8, "upper_mark_eV": -5.5}, "Ge 4p": {"electrons_per_atom": 2.4, "centre_eV": null, "lower_mark_eV": null, "upper_mark_eV": -2.2}, "As 4s": {"electrons_per_atom": 1.6, "centre_eV": -11.81, "lower_mark_eV": -13.8, "upper_mark_eV": -5.6}, "As 4p": {"electrons_per_atom": 3.6, "centre_eV": -4.07, "lower_mark_eV": -7.9, "upper_mark_eV": -1.4}}, "states_at_the_fermi_level_per_eV_per_atom": 0.083, "mean_states_per_eV_per_atom_in_ranges_from_the_fermi_level": {"−1.5 to 0 eV": 0.24, "−0.3 to 0 eV": 0.089, "0 to 0.3 eV": 0.078, "0 to 1.5 eV": 0.41}, "shares_at_the_fermi_level_percent": {"As 4p": 57, "Cu 3d": 13, "Ge 4p": 10, "Ge 4s": 10, "As 4s": 6, "the rest": 4}, "states_at_the_fermi_level_per_eV_per_atom_of_its_element": {"Cu 3d": 0.065, "Ge 4s": 0.024, "Ge 4p": 0.025, "As 4s": 0.011, "As 4p": 0.094}}, "ground_state": {"method": "r²SCAN", "program": "our DFT code", "energy_above_hull_meV_per_atom": 6, "magnetic_order": "none"}, "notes_on_the_results": {"notes": ["Part of Ge 4p lies far down, among the s bands, which pull its lower mark down to −12.4 eV, and can pull its centre too, which comes out at −5.30 eV, so neither is given as a value.", "Within 1.5 eV of the Fermi level the density of states, per eV and atom and averaged over about 0.1 eV, is highest (0.76) at +1.15 eV. Within 1.5 eV of the Fermi level it is lowest (0.073) at +0.15 eV.", "The remaining notes are on the crystal's structure and ground state.", "The crystal lies 6 meV per atom above another structure of this formula, one from Alexandria in space group Cc."]}, "run_times": {"this_property": ["Our DFT code, r²SCAN single point with density of states (6 atoms, 10×10×10 k-mesh, 18×18×18 k-mesh for the density of states): 49 s on 16 vCPUs (AMD EPYC)."]}}